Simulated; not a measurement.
{"series": "H that leaves one passivated site, to end in a nearby bond (at H102, a dangling bond on Si, backed by two Si and one O) in a stack of HfO₂/SiO₂ on Si(001), by the charge", "what_changes": "the charge", "about": "These values are gathered from the members' own records, and the series may have further members that aren't given here. A pair of members is compared in the methods that have both. The methods disagree on it if two put it in opposite orders, each by more than any stated margin, and it's otherwise too close to tell if one is within that margin. Signs are counted likewise. A percentage is null where the mean size is within the margin. Agreement between methods doesn't show that they're right.", "quantities": [{"quantity": "the reverse barrier, in eV", "methods_and_checks": [{"for": ["no added charge"], "about": "Plane-wave PAW DFT, with waves that fade out about a cutoff of 510 eV and end at 561, the one k-point (¼, ¼, ¼) and 0.01 eV of Gaussian smearing. A learned potential proposed each route, and r²SCAN and HSE06 each relaxed its ends and its elastic band, unless a member's note says otherwise. The other hybrids are single points on HSE06's path, and the other functionals on r²SCAN's. Each member has its own lowest route, so the partner atoms can differ, as well as what the series changes. A route has a start and an end. Each is this route's own local minimum, with the reactants or the products side by side, and their lowest form can lie well under it. Against 10 measured activation energies of H₂'s reaction with dangling bonds and of the H's loss, with zero-point terms, HSE06 was 0.35 eV off on average (16% of their size). That missed our marks, but beat predicting no change between like cases. The others' mean misses were: HISS 0.36 eV (17%), r²SCAN 0.39 eV (18%). At the Si and Ge of a channel, its barriers counted from H₂ in the gas were on average 0.33 eV too low (21%), and its energies to free an H atom 0.48 eV too high (18%). Some of the measured barriers count from H₂ dissolved in the oxide, which could move that first error by 0.1 eV (6%) either way. Those are all in Si, SiGe, SiC or SiO₂, and no other material's, passivant's or step's energy was checked."}, {"for": ["+1"], "about": "Plane-wave PAW DFT, with waves that fade out about a cutoff of 510 eV and end at 561, the one k-point (¼, ¼, ¼) and 0.01 eV of Gaussian smearing. A learned potential proposed each route, and r²SCAN and HSE06 each relaxed its ends and its elastic band, unless a member's note says otherwise. The other hybrids are single points on HSE06's path, and the other functionals on r²SCAN's. Each member has its own lowest route, so the partner atoms can differ, as well as what the series changes. A route has a start and an end. Each is this route's own local minimum, with the reactants or the products side by side, and their lowest form can lie well under it. Against 10 measured activation energies of H₂'s reaction with dangling bonds and of the H's loss, with zero-point terms, HSE06 was 0.35 eV off on average (16% of their size). That missed our marks, but beat predicting no change between like cases. The others' mean misses were: HISS 0.36 eV (17%), r²SCAN 0.39 eV (18%). At the Si and Ge of a channel, its barriers counted from H₂ in the gas were on average 0.33 eV too low (21%), and its energies to free an H atom 0.48 eV too high (18%). Some of the measured barriers count from H₂ dissolved in the oxide, which could move that first error by 0.1 eV (6%) either way. Those are all in Si, SiGe, SiC or SiO₂, and no other material's, passivant's or step's energy was checked. For HfO₂/SiO₂ on Si(001), the HSE06 barrier for holes from Si into amorphous SiO₂, as a mean over its interfaces, is 0.61 eV (14%) under the median of 4 laboratories' measurements. For HfO₂/SiO₂ on Si(001), the HSE06 barrier for holes from amorphous HfO₂ into amorphous SiO₂, as a mean over its interfaces, is 0.54 eV (53%) under the median of 2 laboratories' measurements. For HfO₂/SiO₂ on Si(001), the HSE06 barrier for electrons from the valence edge of Si into amorphous SiO₂, as a mean over its interfaces, is 0.63 eV (15%) under the median of 2 laboratories' measurements. "}], "members": [{"member": "no added charge", "note": "It breaks Si81–Si90 and Si91–H290. It forms Si81–H290 and Si90–H290. In r²SCAN another route's end, with the products placed otherwise, lies 0.13 eV under this one's, so the barrier from there is that much higher.", "HSE06": 0.68, "HISS": 0.74, "r²SCAN": 0.67, "RPBE": 0.62}, {"member": "+1", "note": "It breaks Si81–Si90 and Si91–H290. It forms Si81–H290 and Si90–H290. In r²SCAN another route's end, with the products placed otherwise, lies 0.12 eV under this one's, so the barrier from there is that much higher.", "HSE06": 0.57, "HISS": 0.68, "r²SCAN": 0.55}], "agreement": {"margin": 0.05, "all methods": {"on_each_member's_sign": {"agree": 2, "disagree": 0}, "on_each_pair's_order": {"agree": 1, "disagree": 0}}, "HISS against HSE06": {"on_each_member's_sign": {"agree": 2, "disagree": 0}, "on_each_pair's_order": {"agree": 1, "disagree": 0}, "mean_difference": 0.085, "mean_absolute_difference_as_percent_of_the_mean_size": 13.6, "mean_absolute_difference_in_changes_between_members_as_percent_of_their_mean_size": 45.5}, "r²SCAN against HSE06": {"on_each_member's_sign": {"agree": 2, "disagree": 0}, "on_each_pair's_order": {"agree": 1, "disagree": 0}, "mean_difference": -0.015, "mean_absolute_difference_as_percent_of_the_mean_size": 2.4, "mean_absolute_difference_in_changes_between_members_as_percent_of_their_mean_size": 9.1}}}, {"quantity": "the top's height over the separated reactants, with the site neutral, any molecule in the gas and any carrier at the band edge of Si, in eV", "methods_and_checks": [{"for": ["no added charge"], "about": "Plane-wave PAW DFT, with waves that fade out about a cutoff of 510 eV and end at 561, the one k-point (¼, ¼, ¼) and 0.01 eV of Gaussian smearing. A learned potential proposed each route, and r²SCAN and HSE06 each relaxed its ends and its elastic band, unless a member's note says otherwise. The other hybrids are single points on HSE06's path, and the other functionals on r²SCAN's. Each member has its own lowest route, so the partner atoms can differ, as well as what the series changes. A route has a start and an end. Each is this route's own local minimum, with the reactants or the products side by side, and their lowest form can lie well under it. Against 10 measured activation energies of H₂'s reaction with dangling bonds and of the H's loss, with zero-point terms, HSE06 was 0.35 eV off on average (16% of their size). That missed our marks, but beat predicting no change between like cases. The others' mean misses were: HISS 0.36 eV (17%), r²SCAN 0.39 eV (18%). At the Si and Ge of a channel, its barriers counted from H₂ in the gas were on average 0.33 eV too low (21%), and its energies to free an H atom 0.48 eV too high (18%). Some of the measured barriers count from H₂ dissolved in the oxide, which could move that first error by 0.1 eV (6%) either way. Those are all in Si, SiGe, SiC or SiO₂, and no other material's, passivant's or step's energy was checked."}, {"for": ["+1"], "about": "Plane-wave PAW DFT, with waves that fade out about a cutoff of 510 eV and end at 561, the one k-point (¼, ¼, ¼) and 0.01 eV of Gaussian smearing. A learned potential proposed each route, and r²SCAN and HSE06 each relaxed its ends and its elastic band, unless a member's note says otherwise. The other hybrids are single points on HSE06's path, and the other functionals on r²SCAN's. Each member has its own lowest route, so the partner atoms can differ, as well as what the series changes. A route has a start and an end. Each is this route's own local minimum, with the reactants or the products side by side, and their lowest form can lie well under it. Against 10 measured activation energies of H₂'s reaction with dangling bonds and of the H's loss, with zero-point terms, HSE06 was 0.35 eV off on average (16% of their size). That missed our marks, but beat predicting no change between like cases. The others' mean misses were: HISS 0.36 eV (17%), r²SCAN 0.39 eV (18%). At the Si and Ge of a channel, its barriers counted from H₂ in the gas were on average 0.33 eV too low (21%), and its energies to free an H atom 0.48 eV too high (18%). Some of the measured barriers count from H₂ dissolved in the oxide, which could move that first error by 0.1 eV (6%) either way. Those are all in Si, SiGe, SiC or SiO₂, and no other material's, passivant's or step's energy was checked. For HfO₂/SiO₂ on Si(001), the HSE06 barrier for holes from Si into amorphous SiO₂, as a mean over its interfaces, is 0.61 eV (14%) under the median of 4 laboratories' measurements. For HfO₂/SiO₂ on Si(001), the HSE06 barrier for holes from amorphous HfO₂ into amorphous SiO₂, as a mean over its interfaces, is 0.54 eV (53%) under the median of 2 laboratories' measurements. For HfO₂/SiO₂ on Si(001), the HSE06 barrier for electrons from the valence edge of Si into amorphous SiO₂, as a mean over its interfaces, is 0.63 eV (15%) under the median of 2 laboratories' measurements. "}], "members": [{"member": "no added charge", "note": "It breaks Si81–Si90 and Si91–H290. It forms Si81–H290 and Si90–H290. In r²SCAN another route's end, with the products placed otherwise, lies 0.13 eV under this one's, so the barrier from there is that much higher.", "HSE06": 3.09, "HISS": 3.36, "r²SCAN": 3.01, "RPBE": 2.85}, {"member": "+1", "note": "It breaks Si81–Si90 and Si91–H290. It forms Si81–H290 and Si90–H290. In r²SCAN another route's end, with the products placed otherwise, lies 0.12 eV under this one's, so the barrier from there is that much higher.", "HSE06": 2.42, "HISS": 2.45, "r²SCAN": 2.55}], "agreement": {"margin": 0.05, "all methods": {"on_each_member's_sign": {"agree": 2, "disagree": 0}, "on_each_pair's_order": {"agree": 1, "disagree": 0}}, "HISS against HSE06": {"on_each_member's_sign": {"agree": 2, "disagree": 0}, "on_each_pair's_order": {"agree": 1, "disagree": 0}, "mean_difference": 0.15, "mean_absolute_difference_as_percent_of_the_mean_size": 5.4, "mean_absolute_difference_in_changes_between_members_as_percent_of_their_mean_size": 35.8}, "r²SCAN against HSE06": {"on_each_member's_sign": {"agree": 2, "disagree": 0}, "on_each_pair's_order": {"agree": 1, "disagree": 0}, "mean_difference": 0.025, "mean_absolute_difference_as_percent_of_the_mean_size": 3.8, "mean_absolute_difference_in_changes_between_members_as_percent_of_their_mean_size": 31.3}}}]}